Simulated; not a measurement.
{"formula": "C6H6N4O3Pb", "space_group": "P-1", "property": "point defect", "of": {"defect": "N vacancy", "site": ["N", "2i", 0.3157, 0.6284, 0.9093]}, "method": {"name": "r²SCAN+rVV10 supercell at one k-point, searched from several starting structures in PBEsol, corrected for its size, and set against HSE06's band edges", "program": "VASP 6.6.1, with our DFT code for the band edges and the permittivity, and pydefect 0.10.1 for the correction", "known_error": "Seven anion vacancies' levels were 0.6 eV from measured ones on average; formation energies were 0.5 eV off for Schottky and Frenkel pairs, nearly all in halides, and a like calculation of neutral oxygen vacancies was 0.8 eV off."}, "notes": ["Charges from +3 to −1 were calculated, in a supercell of 120 atoms whose images lie 10.6 Å apart. There, at one mean-value k-point, away from Γ, VASP relaxed 16 defect structures with PBEsol, and then, with r²SCAN+rVV10, the best at each charge that the defect held. A relaxation stops, often at its first step in the second functional, once it is predicted to gain under 4 meV more in the first or 8 meV in the second, and that gain is counted. One that runs out of steps may have up to 50 meV left. The size correction (after Kumagai and Oba) uses a static permittivity of 6.1 to 11.1 by axis. Of three sites it is on the one that is lowest at a charge of +1, by 0.01 and 4.62 eV in PBEsol. Its other charges were started only there, and on another site its levels may differ. Of the four sites that N has, only three were calculated.", "In such a compound of Pb, HSE06's gap may be too wide as well as too narrow, and the levels' depths err with it. The edges' error also passes into the formation energies of charged states, and of those with a shallow or localised carrier.", "The remaining notes are on the crystal's structure and ground state.", "r²SCAN makes azides too stable beside N₂. So an azide can seem stable though the real one would release energy by giving off N₂.", "The gap in r²SCAN+rVV10 is typically 20 to 30% too narrow, by our tests."], "caution": "Some of these results are doubtful; see the notes after them.", "values": {"host_band_gap_eV": 3.6, "stable_charges": [1, 0], "further_charges_may_be_stable": true, "transition_levels": [{"charges": "+1/0", "above_valence_band_eV": 2.51, "below_conduction_band_eV": 1.08, "kind": "electron localised at the defect"}], "formation_energy_with_fermi_level_at_valence_band_top_eV": {"+1": -3.14, "0": -0.62}, "formation_energy_with_fermi_level_in_mid_gap_eV": -1.34, "growth_for_these_energies": {"chemical_potentials_from_elements_at_0_K_eV": {"N": -0.14}, "in_equilibrium_with": ["the phases into which the crystal would decompose, in its place", "elemental C", "elemental Pb", "solid C₃H₆N₆", "solid Pb₂O(CO₃) from the Materials Project", "solid NH₄CH₂O₂N from the Materials Project"]}, "opposite_growth": {"chemical_potentials_from_elements_at_0_K_eV": {"N": -0.1}, "in_equilibrium_with": ["the phases into which the crystal would decompose, in its place", "elemental C", "solid C₃H₆N₆", "solid Pb₂O(CO₃) from the Materials Project", "solid NH₄CH₂O₂N from the Materials Project", "solid PbCO₃ from the Materials Project"], "adds_to_formation_energy_eV": 0.04}, "unpaired_electrons": {"+1": 0, "0": 1}, "capture_of_a_carrier": {"charge_before": 0, "captures": "hole", "zero_phonon_line_eV": 2.51, "relaxation_energy_eV": 1.1, "mean_phonon_energy_meV": 148, "huang_rhys_factor": null, "classical_barrier_to_nonradiative_capture_eV": 0.45, "emission_peak_if_radiative_eV": 1.41, "emission_width_at_300_K_eV": 0.95}}, "structure": {"cell": {"a": 6.864, "b": 7.92, "c": 8.559, "alpha": 87.19, "beta": 70.17, "gamma": 69.75}, "sites": [["Pb", "2i", 0.0627, 0.4114, 0.2236], ["C", "2i", 0.1636, 0.9075, 0.6363], ["C", "2i", 0.1626, 0.2216, 0.6051], ["C", "2i", 0.2291, 0.0339, 0.5339], ["C", "2i", 0.3257, 0.6893, 0.4183], ["C", "2i", 0.3478, 0.9822, 0.3655], ["C", "2i", 0.3972, 0.807, 0.3069], ["O", "2i", 0.0701, 0.2532, 0.7622], ["O", "2i", 0.1926, 0.343, 0.51], ["O", "2i", 0.2069, 0.1053, 0.017], ["N", "2i", 0.2088, 0.7389, 0.58], ["N", "2i", 0.21, 0.5351, 0.9174], ["N", "2i", 0.3157, 0.6284, 0.9093], ["N", "2i", 0.4226, 0.7165, 0.9025], ["H", "2i", 0.0662, 0.9442, 0.7672], ["H", "2i", 0.1612, 0.1453, 0.9207], ["H", "2i", 0.2842, 0.9754, -0.0049], ["H", "2i", 0.3615, 0.5504, 0.379], ["H", "2i", 0.4036, 0.0774, 0.283], ["H", "2i", 0.4917, 0.7609, 0.1775]], "relaxed_in": "r²SCAN+rVV10", "starting_structure": "a measured one from the Crystallography Open Database"}, "ground_state": {"method": "r²SCAN+rVV10", "program": "our DFT code", "energy_above_hull_meV_per_atom": 235, "magnetic_order": "none"}, "notes_on_the_results": {"notes": ["Its formation energy is below zero at every Fermi level, so either the crystal takes up this defect in bulk, or a competing phase that would limit it isn't listed.", "Aligned by the mean electrostatic potential, HSE06's valence-band top lies 0.43 eV below r²SCAN+rVV10's, and its conduction-band bottom 0.44 eV above r²SCAN+rVV10's, whose gap is 2.73 eV with the supercell's settings. These values leave out spin–orbit coupling, which hardly changes the ground state's gap. Unless it is said below, a deep level stays put while those edges move, so its depth changes by that edge's shift.", "At the level (+1/0) the electron is localised on a bonded pair of N that were 1.11 Å apart. Its energy is taken from the orbital that it fills, in the distorted cell with that orbital empty, since r²SCAN would spread it out, and moves with the conduction-band bottom from r²SCAN to HSE06. It isn't known whether the defect can turn negative, since no starting structure put a second electron into the first one's distortion.", "At a charge of +1, its 2 nearest N (at first 1.17 Å away) move by 0.3 to 0.9 Å inwards, and two N have formed a bond of 1.11 Å. At a charge of 0 the defect has the localised electron. It is shared by two N that were already bonded, and hold 45% and 35% of its orbital. Their bond lengthens from 1.11 to 1.17 Å.", "By these energies the crystal can't form from H₂, N₂ and O₂ at 1000 K and 1 bar (−0.71 eV for H, −1.03 eV for N and −1.10 eV for O), so, of the growths that its competing phases allow, the one that needs the least of those gases is taken, whether or not it is the best. These energies put the crystal 235 meV per atom above its competing phases of other formulas, so it is taken as level with them, which narrows the chemical potentials' range or fixes them.", "At a charge of 0 the defect can capture a hole from the valence-band top, which frees 2.51 eV. The atoms then move, by 6.4 amu^½ Å in mass-weighted distance, and give 1.10 eV to phonons, so the emission peaks at 1.41 eV. Of that relaxation, 0.31 eV is the correction for the cell's size, mostly for the ions' polarisation beyond it. The motion and its forces are only those within the cell. By the forces that set off that motion, the phonons' mean energy is 148 meV, and so the Huang–Rhys factor is 7.5. That makes the band 0.95 eV wide at half its height in the cold, and 0.95 eV at 300 K. The two states' parabolas cross 0.45 eV up, which is the classical barrier to capture without light. Any error in HSE06's gap passes into these energies. Stiff modes rule the phonons' mean energy, and far softer ones the atoms' motion, so that Huang–Rhys factor can't be trusted. The hole is taken from its band's edge, though by this method it first traps itself in this crystal, by 0.55 eV, which would lower the zero-phonon line by as much. In our tests in GaN, this method's emission peaks were 0.15 to 0.9 eV too low.", "By this method an electron also traps itself in the perfect crystal, by perhaps 0.47 eV, so no more than the rest of its depth binds it to the defect.", "With the Fermi level at the valence-band top, the formation energy is −1.98 eV at a charge of +3. By these runs that charge is never stable, and in a larger cell the defect may not keep it.", "With the Fermi level less than 3.14 eV above the valence-band top its energy is below zero, so it would form until it had pushed the Fermi level back. No growth is in equilibrium with so unstable a crystal. Its own atoms' chemical potentials are on average 0.24 eV higher than those that are used, and one element's may be many times that, which would shift the formation energies, but not the levels."]}, "run_times": {"this_property": ["Our DFT code, r²SCAN single point, 2 runs (40 atoms): 8 s (36 k-points) and 19 s (120 k-points) on 16 vCPUs (AMD EPYC).", "Our DFT code, r²SCAN single point with band energies, 4 runs (40 atoms): from 12 s (36 k-points, bands at 30 k-points) to 23 s (60 k-points, bands at 4 k-points) on 16 vCPUs (AMD EPYC), summing to 77 s.", "Our DFT code, HSE06 single point with band energies (40 atoms, 36 k-points, bands at 3 k-points): 2.5 min on 32 vCPUs (Intel Xeon).", "Our DFT code, r²SCAN DFPT Γ-point phonons, permittivity and Born charges with their ground state (40 atoms, 48 k-points, further k-points of its own for the field's response): 4.3 min on 16 vCPUs (Intel Xeon).", "pydefect, finite-size charge corrections, 26 runs: 2 to 5 s each on 4 vCPUs, summing to 72 s.", "Its runs, timed or not, include those on the perfect crystal, and any on an element, but not those behind its hull of competing phases."]}}